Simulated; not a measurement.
{"material": "amorphous Ta₇₆Y₁₃Hf₁₁ oxide", "family": "amorphous high-κ oxides", "design": {"base": "Ta", "second": "Hf", "second_percent": 11, "third": "Y", "third_percent": 13, "fourth": null, "fourth_percent": 0, "nitrogen": 0}, "nominal_atomic_percent": {"Hf": 3.32, "O": 69.83, "Ta": 22.93, "Y": 3.92}, "method": "One cell of this glass, which learned potentials quenched from the melt and DFT then relaxed. One cell's values scatter about the glass's. Springs kept the hot anions from pairing. So fast a quench leaves more disorder than a real glass has, and the composition may really crystallise or unmix. VASP then calculated the cells in r²SCAN+rVV10 at one k-point, without spin. A cell counts as relaxed if no force is over 0.15 eV/Å. A learned potential proposes how the ions follow a strain or a field, and directions in which it slides are pinned. That can leave one cell's modulus a fifth too high. The moduli are Voigt's averages, an upper bound. Neighbours are counted within 1.32 times the cation's usual distance to its three nearest anions, and their means are over the cations. The mean bond length averages each kind of bond's median. The formation energy is from the elements' crystals and molecules, whose runs had their own cutoff and k-meshes, with no correction. The electrons' responses are plain r²SCAN's. The spectrum is of independent electrons on a finer mesh, with the empty bands raised by HSE06's shift. Tauc's line is fitted where α is 30,000 to 200,000 per cm, and no gap is given where it ends well below the cells' lowest transitions. The index is at 633 nm, from ε∞ in a finite field, with that spectrum's dispersion.", "check_against_measurements": {"summary": "Against measurements on dense films and bulk glasses of oxides and oxynitrides, this method's mean error, and its root-mean-square error in a change, were: density 1% low and 5% (45 cases); Young's modulus 18% low and 21% (29 cases); index 1% high and 3% (34 cases); dielectric constant κ 3% low and 37% (76 cases); Tauc gap 13% low and 23% (31 cases, and 1 with no value). Over amorphous materials of all sorts, they were 1% high and 2% for 50 bond lengths, and 1% high and 13% for 53 coordination numbers. No formation energy or thermal conductivity was compared.", "properties": {"density": {"bar": "met", "least_change_taken_as_resolved": "12%"}, "Young's modulus": {"bar": "missed, with an error in a change of 21% (23% among films), against a bar of 11% and 64% for predicting no change", "least_change_taken_as_resolved": "26%"}, "refractive index": {"bar": "missed, with an error in a change of 4.1% among films, against a bar of 3.5% and 19% for predicting no change", "least_change_taken_as_resolved": "7%"}, "dielectric constant κ": {"bar": "missed, with an error in a change of 37% (45% among films), against a bar of 15% and 90% for predicting no change", "least_change_taken_as_resolved": "57%"}, "Tauc gap": {"bar": "missed, with an error in a change of 23%, against a bar of 9% and 39% for predicting no change", "least_change_taken_as_resolved": "26%"}, "mean bond length": {"bar": "missed, with an error in a change of 2.7% among films, against a bar of 2% and 22% for predicting no change", "least_change_taken_as_resolved": "4%"}, "mean coordination number": {"bar": "missed, with an error in a change of 13% (15% among films), against a bar of 10% and 69% for predicting no change", "least_change_taken_as_resolved": "17%"}}}, "atoms_in_the_cell": {"Hf": 3, "O": 67, "Ta": 22, "Y": 4}, "density_g_per_cm3": 7.406, "youngs_modulus_gpa": 90.421, "mean_coordination": 5.69, "mean_bond_length_angstrom": 2.021, "formation_energy_ev_per_atom": -3.184, "static_dielectric_constant": 17.66, "refractive_index": 2.056, "tauc_gap_ev": 4.921, "bulk_modulus_gpa": 67.951, "shear_modulus_gpa": 35.37, "electronic_dielectric_constant": 4.071, "hse06_gap_between_levels_at_gamma_ev": 4.853, "failures": [], "structure_from_the_learned_potential": {"cubic_cell_side_angstrom": 11.05, "positions_angstrom": {"Hf": [[0.141, 3.275, 9.993], [9.883, 4.477, 4.483], [3.938, 0.175, 3.222]], "O": [[4.262, 4.432, 8.474], [0.928, 1.269, 6.881], [6.067, 2.158, 7.612], [7.764, 4.418, 10.851], [11.028, 9.865, 6.225], [4.026, 3.451, 10.809], [1.673, 4.023, 6.095], [6.401, 10.017, 6.538], [1.813, 2.577, 9.063], [5.47, 1.189, 2.537], [1.28, 7.811, 5.115], [8.862, 8.962, 7.593], [2.82, 6.166, 10.135], [7.633, 6.701, 1.177], [3.418, 10.5, 1.447], [7.878, 10.766, 3.708], [6.369, 2.288, 10.213], [7.484, 7.182, 5.975], [10.834, 3.04, 3.024], [0.466, 9.087, 2.817], [2.343, 5.248, 1.592], [0.228, 0.355, 3.941], [7.62, 0.634, 1.011], [4.203, 8.687, 9.74], [4.885, 4.874, 2.112], [1.402, 10.466, 8.746], [3.883, 1.058, 9.435], [2.612, 6.066, 7.173], [3.964, 7.443, 1.644], [5.349, 4.363, 5.61], [10.074, 2.932, 8.265], [10.588, 9.14, 10.084], [9.785, 0.134, 8.342], [1.843, 8.771, 0.254], [10.821, 7.354, 0.995], [8.944, 7.838, 3.664], [8.058, 2.814, 2.182], [6.802, 2.239, 4.707], [3.541, 2.457, 7.214], [3.547, 10.716, 7.233], [1.037, 2.823, 0.91], [8.295, 4.731, 6.437], [0.844, 4.833, 8.764], [5.102, 9.611, 4.091], [9.939, 5.363, 2.438], [9.013, 9.18, 1.203], [11.015, 4.921, 0.117], [7.984, 5.004, 3.912], [2.709, 10.124, 4.693], [7.45, 8.253, 10.181], [10.631, 5.803, 5.843], [0.145, 7.675, 7.982], [9.92, 2.733, 5.401], [5.978, 6.855, 3.977], [5.416, 6.06, 10.64], [0.245, 0.183, 1.144], [2.482, 1.563, 3.0], [9.594, 2.256, 10.741], [4.431, 8.091, 6.58], [8.355, 0.881, 6.558], [4.519, 0.964, 5.146], [7.306, 10.773, 9.503], [6.755, 6.251, 8.451], [5.792, 9.451, 0.911], [3.202, 6.032, 4.405], [9.274, 6.305, 9.555], [0.864, 5.108, 3.814]], "Ta": [[10.113, 1.712, 6.931], [10.874, 9.525, 8.186], [7.911, 2.62, 0.289], [2.384, 4.201, 7.781], [4.448, 6.338, 3.104], [0.638, 4.511, 1.866], [4.845, 2.61, 9.191], [1.528, 5.961, 5.449], [5.356, 2.454, 5.93], [2.399, 0.889, 8.078], [6.983, 5.452, 5.377], [0.902, 9.624, 4.594], [7.445, 9.824, 0.19], [0.718, 1.453, 2.509], [9.197, 7.098, 2.021], [0.115, 9.34, 0.898], [4.522, 9.772, 5.955], [7.23, 1.292, 3.049], [7.889, 10.553, 7.739], [3.822, 8.955, 0.454], [7.474, 6.281, 10.194], [3.901, 5.194, 0.312]], "Y": [[0.563, 6.754, 9.983], [9.14, 6.629, 7.39], [7.207, 8.813, 4.486], [4.497, 6.805, 8.514]]}}, "structure_relaxed_by_dft": {"cubic_cell_side_angstrom": 11.005, "positions_angstrom": {"Hf": [[0.143, 3.275, 9.943], [9.835, 4.467, 4.442], [3.95, 0.183, 3.168]], "O": [[4.271, 4.381, 8.459], [0.944, 1.286, 6.868], [6.053, 2.062, 7.606], [7.767, 4.411, 10.848], [10.95, 9.889, 6.19], [3.989, 3.391, 10.795], [1.697, 3.998, 6.051], [6.338, 9.976, 6.498], [1.815, 2.559, 9.045], [5.49, 1.205, 2.524], [1.235, 7.807, 5.127], [8.782, 8.932, 7.556], [2.812, 6.106, 10.085], [7.593, 6.702, 1.206], [3.389, 10.497, 1.389], [7.895, 10.716, 3.722], [6.352, 2.277, 10.211], [7.435, 7.143, 5.958], [10.837, 3.053, 3.019], [0.436, 9.052, 2.783], [2.372, 5.279, 1.633], [0.217, 0.38, 3.897], [7.623, 0.636, 1.035], [4.224, 8.65, 9.664], [4.874, 4.852, 2.114], [1.362, 10.394, 8.742], [3.865, 0.985, 9.427], [2.605, 6.041, 7.169], [3.948, 7.456, 1.626], [5.294, 4.329, 5.61], [10.023, 2.923, 8.215], [10.476, 9.097, 10.029], [9.698, 0.153, 8.323], [1.833, 8.717, 0.202], [10.795, 7.316, 0.992], [8.948, 7.812, 3.699], [8.104, 2.805, 2.219], [6.784, 2.237, 4.718], [3.542, 2.42, 7.219], [3.474, 10.644, 7.163], [1.057, 2.838, 0.893], [8.228, 4.679, 6.401], [0.823, 4.81, 8.696], [5.082, 9.563, 4.028], [9.893, 5.338, 2.405], [8.994, 9.15, 1.217], [11.003, 4.92, 0.103], [7.943, 5.006, 3.87], [2.692, 10.069, 4.617], [7.422, 8.223, 10.15], [10.571, 5.758, 5.843], [0.123, 7.644, 7.919], [9.875, 2.719, 5.352], [5.945, 6.827, 3.953], [5.413, 6.014, 10.605], [0.305, 0.186, 1.109], [2.514, 1.593, 3.004], [9.582, 2.227, 10.699], [4.414, 8.023, 6.523], [8.315, 0.862, 6.483], [4.499, 0.943, 5.111], [7.233, 10.757, 9.488], [6.752, 6.212, 8.419], [5.762, 9.434, 0.914], [3.177, 6.035, 4.421], [9.255, 6.278, 9.537], [0.837, 5.142, 3.806]], "Ta": [[10.069, 1.694, 6.883], [10.77, 9.489, 8.128], [7.91, 2.606, 0.32], [2.385, 4.16, 7.75], [4.4, 6.329, 3.085], [0.654, 4.532, 1.865], [4.826, 2.556, 9.182], [1.508, 5.962, 5.457], [5.32, 2.421, 5.935], [2.377, 0.841, 8.087], [6.923, 5.422, 5.339], [0.867, 9.606, 4.547], [7.414, 9.806, 0.19], [0.763, 1.474, 2.471], [9.172, 7.097, 2.032], [0.108, 9.311, 0.856], [4.47, 9.71, 5.89], [7.247, 1.297, 3.08], [7.808, 10.538, 7.707], [3.8, 8.941, 0.414], [7.455, 6.261, 10.175], [3.899, 5.147, 0.32]], "Y": [[0.573, 6.736, 9.924], [9.073, 6.571, 7.367], [7.185, 8.777, 4.485], [4.498, 6.76, 8.464]]}}, "run_times": ["melt and quench on the learned potential PET-MAD-S 1.6 (with VASP's single points, to correct its pressure), 6 runs (96 to 103 atoms): 5,381 to 6,506 s each on 4 vCPUs (AMD EPYC).", "r²SCAN+rVV10 relaxation in VASP, 6 runs (96 to 103 atoms): 299 to 1,904 s each on 16 vCPUs (AMD EPYC, Intel Xeon).", "r²SCAN response to a field in VASP, 4 runs (96 to 103 atoms): 1,402 to 3,772 s each on 16 vCPUs (AMD EPYC, Intel Xeon).", "r²SCAN+rVV10 force constants in VASP, 4 runs (96 to 103 atoms): 543 to 1,105 s each on 16 vCPUs (AMD EPYC, Intel Xeon).", "r²SCAN+rVV10 elastic constants in VASP, 6 runs (96 to 103 atoms): 858 to 1,657 s each on 16 vCPUs (AMD EPYC, Intel Xeon).", "HSE06 levels in VASP, 4 runs (96 to 103 atoms): 284 to 502 s each on 16 vCPUs (AMD EPYC, Intel Xeon).", "r²SCAN optical spectrum in VASP, 4 runs (96 to 103 atoms): 467 to 1,299 s each on 16 vCPUs (AMD EPYC, Intel Xeon).", "r²SCAN response to a field in VASP (again, by damped steps, as the Born charges had missed their sum rule), 2 runs (99 to 103 atoms): 8,219 to 9,401 s each on 16 vCPUs (AMD EPYC)."]}